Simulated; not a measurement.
{"fragment": "TaF2", "formula": "TaF2", "face": "ε-TaN(10-11)", "about": "Part of a network of reactions for the thermal atomic layer deposition of TaN on itself. The slab was cut from the crystal at rev-vdW-DF2's lattice (a = 5.210, c = 2.913 Å), and is 9.2 Å thick, with its lowest 58% of atoms held and N outermost. In rev-vdW-DF2 it had the lowest surface energy of 12 endings with the film's own formula, of 4 low-index faces that aren't polar, each in its smallest cell. In rev-vdW-DF2's tests of this slab with Cl, CO and an adatom, a finer k-mesh than the energies' moved an energy of adsorption by up to 0.02 eV (0.7%), a wider cell (where the site was the same) by 0.006 eV (0.3%), and more held layers by 0.03 eV (1.1%), where the percentages are of those energies' mean size. Vibrations are taken on a rigid slab, so by the reduced mass the stretch of a bond to one of its N, other than H's, can be a quarter or more too low. The film is taken to be this form of the crystal, though it may grow in another, or be amorphous.", "method": "Plane-wave PAW DFT. rev-vdW-DF2 made the structures and vibrations, from starts that learned potentials proposed, and r²SCAN+rVV10, optB88-vdW and RPBE are single points on those structures. optB88-vdW is close kin to rev-vdW-DF2, so their agreement shows little, and RPBE has no dispersion, so it binds large fragments too weakly. A star marks what is adsorbed. Each fragment is alone in its cell on a clean face, where a film that grows is crowded and rough. Energies are electronic, with no zero-point energy unless they say so. The slab is Ta48N48, with its lowest 56 atoms held, in a cell of 1.12 nm² by 25 Å, with a dipole correction. Its k-mesh is 2×2 shifted for structures and 3×3 shifted for energies, which are extrapolated from a Gaussian smearing of 0.2 eV. Each energy had a search for lower electronic states. rev-vdW-DF2's also tested for a magnet, and the other methods have spin only where it found one. Free molecules and solids were relaxed in rev-vdW-DF2 too, in cells and meshes of their own, and each method has one cutoff for them and the slab. Atoms count as bonded within 1.22 times the sum of their covalent radii plus 0.1 Å, and hollows of different stacking aren't told apart. Wavenumbers are with the slab held still, so by the reduced mass the stretch of a bond to one of its atoms is too low, by up to about half where that atom is much the lighter.", "search": "The learned potential PET-MAD relaxed 112 starts, which were made by docking it at random sites. It then tried 64 changes to the lowest. Another learned potential relaxed 144 more starts. DFT relaxed 3 of the proposed structures.", "known_errors": ["Against 9 binding energies of H, O and small molecules on Ru, Rh and Ir, derived from measurements, the mean absolute error was 0.33 eV (29% of the mean size) in rev-vdW-DF2, 0.49 (43%) in r²SCAN+rVV10, 0.33 (29%) in optB88-vdW and 0.29 (25%) in RPBE. In rev-vdW-DF2, all of them were too strong. RPBE's error is mostly that of NH₃ and two alkanes, which it binds too weakly or not at all. In rev-vdW-DF2, 7 differences between them of over 0.2 eV (0.61 on average) were 25% off, and 100% had the right sign. So rev-vdW-DF2 missed our pass mark (0.2 eV and 25%, with differences under 50% off and 85% right in sign). Trends between faces are barely tested. No measured case had a halogen, a precursor or a large ligand, or was on Mo or a compound.", "In all 26 whole reactions that were checked against tabulated enthalpies (of metal halides, carbonyls and RuO₄), all four methods put the way from the gaseous precursor to the film too far uphill, by a mean 1.6 to 1.9 eV a molecule (47% to 57% of the mean size). Their spread doesn't show this error, and how it's shared among the steps is unknown.", "A random 75 early fragments were searched again, about three times as hard and from another seed. In rev-vdW-DF2 that found a state over 0.1 eV lower (3% of a mean formation energy) in 6 of them, by at most 0.8 eV. The larger ones among them had had about 50 to 65 starts on PET-MAD, where later ones have 112."], "first_starts_that_became_something_else_on_PET-MAD": {"TaF* + F*": 4}, "formation_energy_eV": {"reaction": "Ta(solid) + 2 HF(g) → TaF2* + H2(g)", "rev-vdW-DF2": -3.65, "r²SCAN+rVV10": -3.94, "optB88-vdW": -3.86, "RPBE": -3.08, "range": "0.86 eV, 24% of their mean size (0.29 eV without RPBE)", "signs": "agree"}, "in_rev-vdW-DF2": {"bonded": "Ta to 2 N and 4 Ta; F to 1 Ta", "bonds_to_the_slab_Å": {"Ta1–N(s)": [1.95, 2.11], "Ta1–Ta(s)": [2.82, 3.04, 3.06, 3.51], "F3–Ta(s)": [2.1]}, "own_bonds_Å": {"Ta1–F2": 1.9, "Ta1–F3": 2.09}, "bader_charge_e": 0.38, "bader_charges_e": {"Ta1": 1.79, "F2": -0.67, "F3": -0.73}, "work_function_eV": {"clean": 4.28, "with_it": 4.78}, "d_band_centre_of_the_bonded_atoms_when_clean_eV": 0.95, "largest_move_of_a_slab_atom_Å": 0.16, "wavenumbers_cm-1": "58 97 121 153 165 192 347 432 622", "poses_and_their_eV_above_it_on_the_structures_mesh": [["Ta to 2 N and 4 Ta; F to 1 Ta", 0.0], ["Ta to 2 N and 4 Ta; F to 1 Ta", 0.13]], "structure_Å": "Ta1 0.00 0.00 1.05; F2 -0.43 -0.09 2.90; F3 1.96 0.58 1.49; Ta(s) -1.57 0.30 -1.27; Ta(s) 0.44 -2.35 -0.85; Ta(s) 0.39 2.90 -0.89; N(s) 0.51 0.85 -0.81; Ta(s) 2.62 0.22 -0.48; N(s) -1.13 -1.31 0.15"}, "run_times": ["a search for a fragment's poses with the learned potential PET-MAD (99 atoms): 653 s on 16 vCPUs (Intel Xeon).", "relaxations with a learned potential, and not DFT (99 atoms): 29 s on one shared H100.", "rev-vdW-DF2 relaxation of a slab, 4 runs (96 to 99 atoms): 72 to 408 s each on 16 vCPUs (AMD EPYC, Intel Xeon).", "rev-vdW-DF2 single point on a slab, with a search for lower electronic states, 3 runs (96 to 99 atoms): 51 to 1,251 s each on 16 vCPUs (Intel Xeon).", "r²SCAN+rVV10 single point on a slab, with a search for lower electronic states, 2 runs (96 to 99 atoms): 343 to 514 s each on 16 vCPUs (AMD EPYC, Intel Xeon).", "optB88-vdW single point on a slab, with a search for lower electronic states, 2 runs (96 to 99 atoms): 78 to 156 s each on 16 vCPUs (AMD EPYC, Intel Xeon).", "RPBE single point on a slab, with a search for lower electronic states, 2 runs (96 to 99 atoms): 79 to 153 s each on 16 vCPUs (AMD EPYC, Intel Xeon).", "rev-vdW-DF2 force constants of an adsorbate by finite differences in the DFT code (99 atoms): 455 s on 16 vCPUs (AMD EPYC)."]}